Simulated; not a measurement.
{"formula": "Ti2Zn2Ga", "space_group": "Cmmm", "property": "orbital make-up of the electronic states", "method": {"name": "r²SCAN, with Löwdin's projections of the states", "program": "our DFT code", "known_error": "In our tests on 61 crystals, our DFT code and VASP agreed within 0.05 eV on a centre and 1 point on a share nine times in ten, but another choice of orbitals often changes a share by 10 to 60% of itself, and typically moves a centre by 0.1 eV, or by 0.3 for an early metal's d and 0.7 for a metal's p."}, "notes": ["Our DFT code projects the states on free atoms' orbitals, made orthogonal by Löwdin's method, and our own script averages over energy, so counts and shares are approximate.", "A shell's centre is the mean energy of the middle 80% of its filled states, over all its element's atoms, and its marks are the means around their 10% and 90% points. Its count includes its share of the bonds, so a formally empty shell has one too.", "In our tests against measurement (in arXiv:1505.05245 and arXiv:2007.11150), r²SCAN put the d states of Zn and Cd 1.6 to 3.2 eV too high.", "Energies are from the Fermi level, and states are counted down to −17 eV. A shell may have gaps between its marks, so its centre is a mean and needn't be a level. Weight in a distant band can pull a mark far out, and the centre too.", "Densities of states are of both spins, and are converged to about 5%, except beside narrow peaks and in dips. Those at the Fermi level are averaged over about 0.1 eV, so beside a steep edge they take in its tail.", "The rest of the states lies in shells that aren't named, such as most elements' outer s, or in no orbital, as between the atoms. Most metals' empty p shells aren't projected on, so their neighbours' counts and shares take in part of that weight."], "structure": {"cell": {"a": 2.772, "b": 20.281, "c": 2.762}, "sites": [["Ti", "4i", 0, 0.0969, 0], ["Zn", "4j", 0, 0.3041, 0.5], ["Ga", "2c", 0.5, 0, 0.5]], "relaxed_in": "r²SCAN", "starting_structure": "a calculated one from the Alexandria database"}, "values": {"filled_shells": {"Ti 3d": {"electrons_per_atom": 3.1, "centre_eV": -1.38, "lower_mark_eV": -4.3, "upper_mark_eV": -0.2}, "Zn 3d": {"electrons_per_atom": 10.0, "centre_eV": -7.38, "lower_mark_eV": -7.8, "upper_mark_eV": -7.0}, "Ga 4s": {"electrons_per_atom": 1.1, "centre_eV": -6.94, "lower_mark_eV": -9.8, "upper_mark_eV": -3.1}, "Ga 4p": {"electrons_per_atom": 2.5, "centre_eV": -3.29, "lower_mark_eV": -7.7, "upper_mark_eV": -1.1}}, "states_at_the_fermi_level_per_eV_per_atom": 0.66, "mean_states_per_eV_per_atom_in_ranges_from_the_fermi_level": {"−1.5 to 0 eV": 0.7, "−0.3 to 0 eV": 0.78, "0 to 0.3 eV": 0.61, "0 to 1.5 eV": 0.59}, "shares_at_the_fermi_level_percent": {"Ti 3d": 75, "Ga 4p": 4, "Zn 3d": 1, "Ga 4s": 1, "the rest": 20}, "states_at_the_fermi_level_per_eV_per_atom_of_its_element": {"Ti 3d": 1.24, "Zn 3d": 0.012, "Ga 4s": 0.018, "Ga 4p": 0.12}}, "ground_state": {"method": "r²SCAN", "program": "our DFT code", "energy_above_hull_meV_per_atom": 135, "magnetic_order": "none"}, "notes_on_the_results": {"notes": ["Within 1.5 eV of the Fermi level the density of states, per eV and atom and averaged over about 0.1 eV, is highest (0.93) at −0.35 eV. Within 1.5 eV of the Fermi level it is lowest (0.40) at the lower end of that range."]}, "run_times": {"this_property": ["Our DFT code, r²SCAN single point with density of states (5 atoms, 13×13×13 k-mesh, 24×24×24 k-mesh for the density of states): 47 s on 16 vCPUs (Intel Xeon)."]}}